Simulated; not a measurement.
{"formula": "Mg3RuPd2Sn3", "space_group": "P-62m", "property": "surface energy and work function", "of": {"face": "(1 1 -2 0)", "terminations": ["half a plane of Sn, with 2 Sn at 0.61 Å beneath it as cut", "half a plane of Sn, with 2 Mg at 0.66 Å beneath it as cut"]}, "method": {"name": "r²SCAN on a slab", "program": "dft", "known_error": "In our r²SCAN tests, work functions were 0.2 eV too low on average and up to 0.7 (37 faces of 16 crystals), and five elements' mean surface energies within 21% of measurement; compounds' are untested."}, "notes": ["The surface stress is rough: in our test on one face of a metal, it went from 0.8 to 1.9 N/m with the mesh and the thickness.", "The cut leaves half of one plane on each side, and a face that ends in a whole plane can have very different values.", "The slab's two sides differ, so its energy and stress are their means, and any pair of numbers is in the order of the terminations.", "The slab is bare and stoichiometric. A learned potential (PET-OMat) chose its cut and starting positions, from which r²SCAN relaxed it, with its middle held. A reconstruction may have been missed, and no other thickness was tried.", "The values leave out spin–orbit coupling."], "values": {"mean_surface_energy_J_per_m2": 1.13, "work_function_eV": [4.5, 3.71], "mean_tensile_surface_stress_averaged_over_directions_N_per_m": 1.6, "outer_atoms_move_out_from_slab_middle_A": [{"Sn": -0.03}, {"Sn": -0.09}]}, "structure": {"cell": {"a": 7.566, "c": 3.369}, "sites": [["Mg", "3f", 0.3845, 0, 0], ["Ru", "1a", 0, 0, 0], ["Pd", "2d", "1/3", "2/3", 0.5], ["Sn", "3g", 0.7203, 0, 0.5]], "relaxed_in": "r²SCAN", "starting_structure": "a calculated one from the Alexandria database", "slab": {"atoms": 54, "thickness_A": 11.3, "surface_cell": {"a": 3.37, "b": 26.21, "gamma": 90.0}}}, "ground_state": {"method": "r²SCAN", "program": "dft", "energy_above_hull_meV_per_atom": 8, "magnetic_order": "none"}, "notes_on_the_results": {"notes": ["The cut breaks 24.9 Mg–Sn (3.05 to 3.10 Å), 9.1 Mg–Pd (2.89 Å), 6.8 Pd–Sn (2.75 Å), 2.3 Mg–Ru (2.91 Å) and 2.3 Ru–Sn (2.71 Å) bonds per nm², for the two new faces together.", "Another cut of this face gives 1.07 J/m², as the mean of its two sides."]}, "run_times": {"this_property": ["The learned potential PET-OMat, first guess at the structure, which DFT may not use (9 atoms): 14 s on 4 vCPUs (AMD EPYC).", "The learned potential PET-OMat, screening and relaxations of candidate slabs, 3 runs (at most 112 atoms): from 47 s (1 face) to 3.8 min (10 faces) on 16 vCPUs (AMD EPYC), summing to 6.0 min.", "r²SCAN relaxation in a fixed cell, 4 runs (cell with vacuum): from 52 s (18 atoms, 55 k-points, 6 steps) to 6.8 min (54 atoms, 22 k-points, 6 steps) on 16 vCPUs (Intel Xeon), summing to 12 min.", "r²SCAN single point, 5 runs: from 38 s (18 atoms, 136 k-points, cell with vacuum) to 6.1 min (54 atoms, 51 k-points, cell with vacuum) on 16 vCPUs (Intel Xeon), summing to 11 min.", "r²SCAN single point, 3 runs (9 atoms): from 2.0 min (1,530 k-points) to 2.8 min (1,360 k-points) on 4 vCPUs (Intel Xeon), summing to 7.5 min.", "Together these used 8.2 vCPU-hours.", "These runs were for 4 cuts of its faces together."]}}